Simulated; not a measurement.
{"step": "Al(CH3)* → Al* + CH3*", "face": "Pt(111)", "about": "Part of a network of reactions for the thermal atomic layer deposition of Pt on itself. The slab was cut from the crystal at rev-vdW-DF2's lattice (a = 3.954 Å), and is 6.8 Å thick, with its lowest 50% of atoms held. In rev-vdW-DF2's tests of this slab with Cl, CO and an adatom, a finer k-mesh than the energies' moved an energy of adsorption by up to 0.02 eV (1.5%), a wider cell (where the site was the same) by 0.03 eV (1.7%), and more held layers by 0.04 eV (2.7%), where the percentages are of those energies' mean size.", "method": "Plane-wave PAW DFT in our DFT code. rev-vdW-DF2 made the structures and vibrations, from starts that learned potentials proposed, and r²SCAN+rVV10, optB88-vdW and RPBE are single points on those structures. optB88-vdW is close kin to rev-vdW-DF2, so their agreement shows little, and RPBE has no dispersion, so it binds large fragments too weakly. A star marks what is adsorbed. Each fragment is alone in its cell on a clean face, where a film that grows is crowded and rough. Energies are electronic, with no zero-point energy unless they say so. The slab is Pt76, with its lowest 38 atoms held, in a cell of 1.29 nm² by 25 Å, with a dipole correction. Its k-mesh is 2×2 shifted for structures and 3×3 shifted for energies, which are extrapolated from a Gaussian smearing of 0.2 eV. Each energy had a search for lower electronic states. rev-vdW-DF2's also tested for a magnet, and the other methods have spin only where it found one. Wavenumbers are with the slab held still, so by the reduced mass the stretch of a bond to one of its atoms is too low, by up to about half where that atom is much the lighter. Reactants and products are each at their lowest found, and apart, from runs that aren't among those timed here. Atoms count as bonded within 1.22 times the sum of their covalent radii plus 0.1 Å, and hollows of different stacking aren't told apart.", "search": "The learned potential PET-MAD began 18 scans and 40 guesses with the bonds half made, and refined the lowest, which it also tried at 24 other places. Another learned potential climbed from 32 copies of the lowest tops. DFT tried 1 of the lowest paths, and a lower one may exist. Moves between sites and conformers are taken to be faster than the step. One calculator jumped between all these structures, which is the likely cause of any warning on its trajectory's energy.", "known_errors": ["Against 15 barriers of small molecules on Ru, Rh, Ir and NiAl, derived from measurements (three are those of functionals that match molecular beams, one of them RPBE), the mean absolute error was 0.41 eV (46% of the mean size) in rev-vdW-DF2, 0.50 (55%) in r²SCAN+rVV10, 0.35 (39%) in optB88-vdW and 0.16 (18%) in RPBE. On average rev-vdW-DF2 put the 7 from the gas 0.56 eV (77%) too low, the 5 splittings on the surface 0.29 eV (31%) too low and the 3 recombinations 0.28 eV (22%) too high. In rev-vdW-DF2, 29 differences between them of over 0.2 eV (0.87 on average) were 58% off, and 86% had the right sign. So rev-vdW-DF2 missed our pass mark (0.2 eV and 25%, with differences under 50% off and 85% right in sign). RPBE met it. Trends between faces are barely tested. No measured case had a halogen, a precursor or a large ligand, or was on Mo or a silicide.", "In all 26 whole reactions that were checked against tabulated enthalpies (of metal halides, carbonyls and RuO₄), all four methods put the way from the gaseous precursor to the film too far uphill, by a mean 1.6 to 1.9 eV a molecule (47% to 57% of the mean size). Their spread doesn't show this error, and how it's shared among the steps is unknown.", "A random 162 steps were searched again on PET-MAD alone, about three times as hard and from another seed. In rev-vdW-DF2 its top was over 0.1 eV lower (about 14% of a typical barrier) in 24, and that much higher in 11. Only 10 of the lower ones were converged saddles that lead to the products, and those were at most 0.5 eV lower.", "As a test of the program alone, VASP made r²SCAN+rVV10 single points on the same structures for 1099 steps of smaller fragments without spin. Its barriers differed from our DFT code's by a mean 0.004 eV (0.6% of their mean size), and by at most 0.03."], "outcome": "The top is a saddle that was converged on DFT's forces, with a negative curvature along its mode. DFT relaxations from its two sides gave the structures before and after it. Those could stop at 0.05 eV/Å, so either may be a shelf and no true minimum.", "top_above_the_reactants_eV": {"rev-vdW-DF2": 1.13, "r²SCAN+rVV10": 1.14, "optB88-vdW": 1.19, "RPBE": 1.48, "range": "0.35 eV, 28% of their mean size (0.06 eV without RPBE)"}, "reaction_energy_eV": {"rev-vdW-DF2": 0.55, "r²SCAN+rVV10": 0.56, "optB88-vdW": 0.58, "RPBE": 0.92, "range": "0.37 eV, 57% of their mean size (0.03 eV without RPBE)", "signs": "agree"}, "rates": {"about": "By transition-state theory, at kT/h over the highest in free energy of the top and the two sides, with no tunnelling, diffusion or count of equivalent paths. Where two fragments meet, a constant is per site, and is to be multiplied by both coverages. The adsorbate's atoms vibrate harmonically on a rigid slab, with imaginary modes and those under 50 cm⁻¹ raised to that, which understates the entropy of what is loosely bound.", "°C": [200, 300, 400], "forward": {"rev-vdW-DF2_zero_point_change_to_the_top_eV": -0.01, "rev-vdW-DF2_prefactor_over_the_top_at_300_°C_per_s": "7.6e+11", "log10_rate_constant_per_s": {"rev-vdW-DF2": [0.0, 2.0, 3.5], "r²SCAN+rVV10": [-0.1, 2.0, 3.4], "optB88-vdW": [-0.7, 1.5, 3.0], "RPBE": [-3.8, -1.0, 0.9], "range": [3.8, 3.0, 2.6], "range_without_RPBE": [0.7, 0.5, 0.5]}}, "backward": {"rev-vdW-DF2_zero_point_change_to_the_top_eV": -0.03, "rev-vdW-DF2_prefactor_over_the_top_at_300_°C_per_s": "1.8e+12", "log10_rate_constant_per_s": {"rev-vdW-DF2": [6.4, 7.4, 8.1], "r²SCAN+rVV10": [6.4, 7.4, 8.2], "optB88-vdW": [6.1, 7.1, 7.9], "RPBE": [6.5, 7.5, 8.3], "range": [0.4, 0.4, 0.4], "range_without_RPBE": [0.3, 0.3, 0.3]}}}, "in_rev-vdW-DF2": {"apart": {"Al(CH3)*": "Al to 3 Pt", "Al*": "Al to 3 Pt", "CH3*": "C to 1 Pt"}, "along_the_path": {"before": {"eV_against_the_top_on_the_structures_mesh": -0.02, "parting_Al1–C2_Å": 2.35, "bonded": "Al to 3 Pt; C to 1 Pt"}, "top": {"eV_against_the_top_on_the_structures_mesh": 0.0, "parting_Al1–C2_Å": 2.56, "bonded": "Al to 4 Pt; C to 1 Pt"}, "after": {"eV_against_the_top_on_the_structures_mesh": -0.42, "parting_Al1–C2_Å": 3.65, "bonded": "Al to 3 Pt; C to 1 Pt"}}, "at_the_top": {"bonds_to_the_slab_Å": {"Al1–Pt(s)": [2.34, 2.35, 2.68, 3.14], "C2–Pt(s)": [2.09]}, "own_bonds_Å": {"C2–H3": 1.1, "C2–H4": 1.1, "C2–H5": 1.13}, "bader_charge_e": 1.4, "bader_charges_e": {"Al1": 1.59, "C2": -0.16, "H3": 0.06, "H4": 0.06, "H5": -0.14}, "work_function_eV": {"clean": 5.95, "with_it": 5.17}, "d_band_centre_of_the_bonded_atoms_when_clean_eV": -2.18, "largest_move_of_a_slab_atom_Å": 0.27, "wavenumbers_cm-1": "69i 81 118 140 274 326 463 744 766 1237 1330 1397 2607 2969 3049", "structure_Å": "Al1 0.00 0.00 1.77; C2 -1.49 2.01 2.34; H3 -1.08 2.99 2.60; H4 -2.55 1.92 2.60; H5 -0.97 1.30 3.05; Pt(s) -1.11 -1.11 0.03; Pt(s) -1.32 1.78 0.27; Pt(s) 1.56 -2.11 0.04; Pt(s) 1.38 0.75 0.03"}}, "run_times": ["a search for a fragment's poses with the learned potential PET-MAD (81 atoms): 327 s on 16 vCPUs (Intel Xeon).", "a search for a step's saddles with the learned potential PET-MAD (81 atoms): 1,630 s on 16 vCPUs (Intel Xeon).", "rev-vdW-DF2 search for a saddle and its ends in our DFT code, with the learned potential PET-MAD choosing the steps (81 atoms): 569 s on 16 vCPUs (AMD EPYC).", "rev-vdW-DF2 relaxation of a slab in our DFT code (76 atoms): 85 s on 16 vCPUs (Intel Xeon).", "rev-vdW-DF2 single point on a slab in our DFT code, with a search for lower electronic states, 3 runs (76 to 81 atoms): 26 to 920 s each on 16 vCPUs (AMD EPYC, Intel Xeon).", "r²SCAN+rVV10 single point on a slab in our DFT code, with a search for lower electronic states, 2 runs (76 to 81 atoms): 201 to 497 s each on 16 vCPUs (AMD EPYC, Intel Xeon).", "optB88-vdW single point on a slab in our DFT code, with a search for lower electronic states, 2 runs (76 to 81 atoms): 106 to 137 s each on 16 vCPUs (AMD EPYC).", "RPBE single point on a slab in our DFT code, with a search for lower electronic states, 2 runs (76 to 81 atoms): 68 to 88 s each on 16 vCPUs (Intel Xeon).", "searches for saddles and their ends with a learned potential, and not DFT (81 atoms): 17 s on one shared H100.", "rev-vdW-DF2 force constants of an adsorbate by finite differences in our DFT code (81 atoms): 1,552 s on 16 vCPUs (Intel Xeon)."]}